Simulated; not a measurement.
{"formula": "SrSn5Se6", "space_group": "C2/m", "property": "Bader charges", "method": {"name": "r²SCAN+rVV10, with Bader's analysis of the density", "program": "our DFT code", "known_error": "In our tests on over 100 crystals, our DFT code's and VASP's mean charges of an element differed by 0.01 e in the median, and by about 0.3 e at most, in perchlorates, where our DFT code's match a calculation with all the electrons."}, "notes": ["A Bader charge is not an oxidation state: in a salt it's usually smaller, and in an alloy it also counts how the atoms share the space.", "Our own script averages the atoms' charges, and gives any maximum of the density on a bond between two like atoms of a non-metal or metalloid to those atoms.", "The values leave out spin–orbit coupling."], "caution": "The crystal's structure or ground state is in some doubt; see the notes after the results.", "structure": {"cell": {"a": 7.409, "b": 12.823, "c": 7.404, "beta": 109.45}, "sites": [["Sr", "2a", 0, 0, 0], ["Sn", "2d", 0, 0.5, 0.5], ["Sn", "4g", 0, 0.3336, 0], ["Sn", "4h", 0, 0.1654, 0.5], ["Se", "4i", 0.2559, 0, 0.7498], ["Se", "8j", 0.2463, 0.3305, 0.7471]], "relaxed_in": "r²SCAN+rVV10", "starting_structure": "a calculated one from the Alexandria database"}, "values": {"mean_charges_e": {"Sr": 1.48, "Sn": 0.92, "Se": -1.01}, "mean_basin_volumes_Å3": {"Sr": 19.1, "Sn": 24.0, "Se": 32.1}}, "ground_state": {"method": "r²SCAN+rVV10", "program": "our DFT code", "energy_above_hull_meV_per_atom": 57, "magnetic_order": "none"}, "notes_on_the_results": {"notes": ["The remaining notes are on the crystal's structure and ground state.", "In r²SCAN+rVV10, a gap as narrow as this crystal's is often half the real one, or less."]}, "run_times": {"this_property": ["Our DFT code, r²SCAN+rVV10 single point with Bader charges (12 atoms, 5×5×5 k-mesh): 11 s on 16 vCPUs (AMD EPYC)."]}}